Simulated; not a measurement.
{"property": "capture of carriers at a defect's level", "host": "α-quartz SiO₂", "formula": "SiO2", "space_group": "P3_221", "defect": "an interstitial Fe", "symbol": "Fe_i", "level": "(-1/-2)", "method": "Every value is calculated by DFT, and not measured, in our plane-wave PAW DFT code. Each is under its method's name: the screened hybrid HSE06; DD-r²SCAN, which is r²SCAN with a share of 1/ε∞ = 0.417 of unscreened exact exchange; the middle-range hybrid HISS; or plain r²SCAN, whose gap is too narrow. The cell has 144 sites, on r²SCAN's lattice, with one mean-value k-point and smooth cutoffs centred on 510 eV (HSE06 and HISS) and 540 eV (DD-r²SCAN and r²SCAN). Each charge's start came from a search of many sites, shapes and spins in r²SCAN and HSE06. HSE06 relaxed those starts. To find two states that a downhill path joins, one charge's structure is then given the other charge and relaxed. Each method relaxed both states at those spins, and followed each along the line through the minima, with closed shells kept unpolarised. Lower electronic states were searched for at both minima's structures, and not at the other points. The points take a looser SCF tolerance than the default, which moved a test's energy by under 0.2 meV. Where the carrier leaves its orbital on the defect, the difference of the two curves is extended as a straight line. Levels have Kumagai and Oba's correction (Phys. Rev. B 89, 195205), and count from that method's own band edges. The ions beyond the cell are added, as a second vibration that a point charge displaces, to the relaxation energies, Huang–Rhys factors, light, barriers and cross-sections. Cross-sections follow Alkauskas, Yan and Van de Walle (Phys. Rev. B 90, 075202), on each method's anharmonic curves. All take HSE06's electron–phonon coupling with the bands within 26 meV of the edge, uncorrected for the cell's charge, and a point charge's Sommerfeld factor at HSE06's harmonic mean mass. That analysis is by our own code. There is no spin–orbit coupling, dispersion term, vibrational entropy or narrowing of the gap by vibrations.", "lab_check": {"result": "This kind missed most of the marks that were set before it was compared with measurements. Only its levels passed. The figures are HSE06's, mostly for Si, Ge and GaN, and no gate oxide or silicon nitride was checked.", "levels": "Passed in HSE06 and DD-r²SCAN, and missed in the other two. 55 of 57 were found, and missed by 0.13 eV on average (10% of the gap), and by up to 0.67. DD-r²SCAN's missed by 0.13, HISS's by 0.18 and r²SCAN's by 0.28. Differences within a host missed by 0.14 eV, which is 90% of their mean size, though those over 0.2 eV had the right sign in 93% of pairs. The only three in oxides (Ga₂O₃ and ZnO) were all about 0.4 eV too shallow (34 to 71% of their depth). HSE06's gaps of GaN and AlN are 8% too narrow, and the other hybrids' 5 to 16% too wide. Oxides' gaps may be further off.", "relaxation_energies": "Missed. 20 were too large by 0.17 eV on average (53% of the measured mean), as an offset and not a factor, and the other hybrids' were larger still. In GaN about 0.07 eV of that comes from how the measured ones are defined. Changes within a host were good to 28%, and those over 0.1 eV had the right sign in 96% of pairs. Ten phonon energies were 37% too low, largely as they leave out the ions beyond the cell.", "light": "Missed. All 16 energies were too low, by 0.45 eV on average (17%; DD-r²SCAN's missed by 12% and HISS's by 11%) and by up to 1.3 in ZnO, though changes over 0.2 eV within a host all had the right sign. Ten widths in GaN were within 11% on average, but their order was unreliable.", "cross_sections": "Missed badly. 30 of 44 got a value. The 16 that release under three times their relaxation energy were off by a median factor of 10, and by up to 10⁵. The other 14 were off by a median factor of about 6,000, and by up to 10¹⁰ or more, nearly all too low, as were all 7 at attractive centres.", "barriers": "Missed. The cross-sections' own had a value for only 11, which missed by 0.02 eV on average, or as much as their size. Of the 16 classical barriers on the curves, 8 were under 0.1 eV, and the rest were 0.12 to 2.3 eV. So a high barrier or a small cross-section here doesn't show that the real capture is slow."}, "known_error": "A random sample, of 69 levels of 25 defects, was repeated in HSE06 in a cell about twice as large, at one k-point. In gaps over 2 eV the levels moved by 0.3% of the gap on average, the relaxation energies by 1.5% of their mean and the barriers by 5% of theirs. In narrower gaps those were 1.3%, 7% and 27%, the last mostly in a few cases. Cross-sections typically moved under twofold, but at worst by over 10⁵ (in Ge). By the later, fuller set of those repeats, about one in nine distances between the minima, and one in seven Huang–Rhys factors, moved by 10% or more. Searching 26 crossings in all coordinates changed their barriers by about 20% of their mean, and lowered 5 by over 0.1 eV. In a small cell, VASP's HSE06 repeated 172 sums of the two relaxation energies to 0.3% of their mean in the wider gaps, and to 0.5% in the narrower. In one more it ended in another electronic state, and was 55% higher. A barrier that rests on an extended curve is rough. Searching 47 defects again, with three times the random moves, found a state that was over 0.1 eV lower at 5 of their 154 stable charges (3%), all in oxides.", "definitions": "Q is the mass-weighted distance along the straight line from the higher charge's minimum (x = 0) to the lower's (x = 1). A charge's relaxation energy is its energy at the other's structure above its own minimum. Its phonon energy is from the cell's curvature along Q about that minimum, and its Huang–Rhys factor counts the phonons in its relaxation. A barrier on the curves is the least classical energy at which the two states meet, with the carrier at its band's edge. Tunnelling or a crossing off the line can make a real activation energy far lower, and a repulsive centre's field adds to it. Marcus's is (released − λ)²/4λ, for the mean relaxation energy λ, where the two are within twofold. A capture is inverted if it releases more than the final charge's relaxation energy. Light's energies are vertical ones, between the level and that band's edge. They're given where they lie in the gap and both charges keep the carrier on the defect, and don't show that it glows. A width is at half height, for a Gaussian. It takes one vibration along the line for all those in the cell, and so is narrower than they would give wherever soft and stiff ones both take part. A cross-section is for direct capture by many phonons alone, into one final structure, and is the coefficient over √(3kT/m), with the density-of-states mass. It leaves out capture through excited or hydrogen-like states, other vibrations, Auger capture and light, so a real one can be far larger. The carrier is taken to be in its band, though many oxides trap holes by themselves. A host's atom between the sites, with an empty site beside it, has sometimes just swung aside by about 1 Å, with its bonds whole. A small v is a vacancy.", "notes_with_values_in_HSE06_unless_they_name_another_method": ["Some of these results are doubtful; see the notes after them."], "band_gap_eV": {"HSE06": 7.82, "DD-r²SCAN": 10.58, "HISS": 8.97, "r²SCAN": 6.61}, "level_above_valence_band_eV": {"HSE06": 6.59, "DD-r²SCAN": 8.77, "HISS": 7.46, "r²SCAN": 5.48}, "distance_between_the_minima_u½Å": {"HSE06": 5.01, "DD-r²SCAN": 5.54, "HISS": 5.29, "r²SCAN": 4.48}, "longest_move_of_an_atom_Å": {"HSE06": 0.5, "DD-r²SCAN": 0.53, "HISS": 0.5, "r²SCAN": 0.47}, "part_of_each_relaxation_energy_from_ions_beyond_the_cell_eV": 0.33, "states": [{"charge": -1, "net_spin_μB": 3, "structure_in_HSE06": "One O lies between the sites, with 2 Si at 1.67 to 1.69 Å. One Fe lies between the sites, with 3 O at 1.90 to 2.32 Å and 2 Si at 2.24 to 2.28 Å. A 2-fold site of O is empty, 5.05 Å from the O and 1.44 Å from the Fe. Those two atoms are 3.95 Å apart.", "relaxation_energy_eV": {"HSE06": 1.34, "DD-r²SCAN": 1.38, "HISS": 1.4, "r²SCAN": 1.29}, "phonon_energy_meV": {"HSE06": 22, "DD-r²SCAN": 21, "HISS": 21, "r²SCAN": 23}, "Huang_Rhys_factor": {"HSE06": 49.0, "DD-r²SCAN": 53.0, "HISS": 53.0, "r²SCAN": 44.0}}, {"charge": -2, "net_spin_μB": 2, "structure_in_HSE06": "One O lies between the sites, with 2 Si at 1.66 to 1.71 Å. One Fe lies between the sites, with 1 O at 1.90 Å and 2 Si at 2.17 to 2.19 Å. A 2-fold site of O is empty, 5.04 Å from the O and 1.26 Å from the Fe. Those two atoms are 3.83 Å apart.", "relaxation_energy_eV": {"HSE06": 1.46, "DD-r²SCAN": 1.47, "HISS": 1.54, "r²SCAN": 1.37}, "phonon_energy_meV": {"HSE06": 20, "DD-r²SCAN": 19, "HISS": 20, "r²SCAN": 21}, "Huang_Rhys_factor": {"HSE06": 59.0, "DD-r²SCAN": 63.0, "HISS": 63.0, "r²SCAN": 53.0}}], "electron_capture": {"reaction": "Fe_i(-1) + e⁻ → Fe_i(-2)", "centre": "repulsive", "energy_released_eV": {"HSE06": 1.24, "DD-r²SCAN": 1.81, "HISS": 1.52, "r²SCAN": 1.13}, "barrier_on_the_curves_eV": {"HSE06": 0.01, "DD-r²SCAN": 0.03, "HISS": 0.0, "r²SCAN": 0.01}, "Marcus's_barrier_eV": {"HSE06": 0.0, "DD-r²SCAN": 0.03, "HISS": 0.0, "r²SCAN": 0.01}, "emitted_light_eV": {"DD-r²SCAN": 0.34}, "absorbed_light_that_frees_the_carrier_eV": {"HSE06": 2.57, "DD-r²SCAN": 3.19, "HISS": 2.92, "r²SCAN": 2.41}, "doubts_on_the_cross_section": "A point charge overstates the repulsion of so heavy or weakly screened a carrier.", "direct_multiphonon_cross_section_at_300_K_cm²": {"HSE06": 3e-19, "DD-r²SCAN": 2.5e-19, "HISS": 4.5e-19, "r²SCAN": 2.2e-19}, "its_range_among_the_hybrids_in_decades": 0.3, "in_HSE06": {"coupling_eV_per_u½Å": 0.018, "coupling_taken_at": "Fe_i(-2)", "Sommerfeld_factor_at_300_K": 3.5e-05, "coefficient_at_300_K_cm³_per_s": 5e-12, "cross_section_cm²": {"150 K": 1.5e-20, "450 K": 1.1e-18}, "its_activation_energy_near_300_K_eV": 0.09}}, "hole_capture": {"reaction": "Fe_i(-2) + h⁺ → Fe_i(-1)", "centre": "attractive", "energy_released_eV": {"HSE06": 6.59, "DD-r²SCAN": 8.77, "HISS": 7.46, "r²SCAN": 5.48}, "barrier_rests_on_an_extended_curve_in": "HSE06, DD-r²SCAN, HISS and r²SCAN", "barrier_on_the_curves_eV": {"HSE06": "over 2.5", "DD-r²SCAN": "over 2.5", "HISS": "over 2.5", "r²SCAN": "over 2.5"}, "Marcus's_barrier_eV": {"HSE06": "over 2.5", "DD-r²SCAN": "over 2.5", "HISS": "over 2.5", "r²SCAN": "over 2.5"}, "emitted_light_eV": {"HSE06": 5.25, "DD-r²SCAN": 7.39, "HISS": 6.06, "r²SCAN": 4.2}, "its_width_at_0_K_eV": {"HSE06": 0.54, "DD-r²SCAN": 0.54, "HISS": 0.54, "r²SCAN": 0.55}, "absorbed_light_that_frees_the_carrier_eV": {"DD-r²SCAN": 10.24}, "doubts_on_the_cross_section": "In HSE06 the capture releases over three times its relaxation energy, where one vibration gives far too little, and other routes usually take over. An attractive centre often captures much faster through its hydrogen-like states.", "direct_multiphonon_cross_section_at_300_K_cm²": {"HSE06": "under 1e-24", "DD-r²SCAN": "under 1e-24", "HISS": "under 1e-24", "r²SCAN": "under 1e-24"}, "in_HSE06": {"coupling_eV_per_u½Å": 0.0069, "coupling_taken_at": "Fe_i(-1)", "Sommerfeld_factor_at_300_K": 130.0}}, "agreement_between_methods": {"the_level_lies": {"in the gap's upper half": "HSE06, DD-r²SCAN, HISS and r²SCAN"}, "the_lower_barrier_on_the_curves_is": {"the electron's": "HSE06, DD-r²SCAN, HISS and r²SCAN"}, "the_electron's_capture_is": {"not inverted": "HSE06, HISS and r²SCAN", "inverted": "DD-r²SCAN"}, "the_hole's_capture_is": {"inverted": "HSE06, DD-r²SCAN, HISS and r²SCAN"}, "range_of_λ_among_the_hybrids_as_percent_of_its_mean": 5}, "atoms_in_HSE06": {"orbital_that_takes_the_carrier": "By Löwdin's projections at x = 0.4 and one k-point, which can make like atoms differ, it has 84% on Fe1 (mostly d), and 0% on the half of the atoms that is furthest from the defect.", "bonds_and_near_distances_that_change_most_Å_from_-1_to_-2": ["O4–Fe1 2.318 → 2.845", "O3–Fe1 2.092 → 2.476", "O3–Si4 1.874 → 1.780", "Si2–Fe1 2.277 → 2.192", "Si1–Fe1 2.243 → 2.167", "Si1–O5 1.603 → 1.653"], "columns": "atom | place at x = 0, in Å from the defect's middle | move to x = 1, in Å | moments at x = 0 and 1, in μB | Bader charges likewise", "nearest_atoms": ["Fe1 | -0.06 -0.89 0.54 | 0.19 0.04 -0.46 | 2.92 2.21 | 0.69 0.28", "O1 | -0.24 2.96 -0.31 | 0.01 -0.01 0.01 | 0.00 0.00 | -1.65 -1.65", "Si1 | 1.24 -2.67 0.94 | -0.02 0.15 -0.03 | -0.02 -0.10 | 2.53 2.40", "Si2 | -1.23 -2.28 -0.84 | -0.01 -0.01 -0.02 | -0.05 -0.09 | 2.53 2.35", "Si3 | 1.09 2.14 -0.89 | 0.02 -0.02 0.05 | 0.01 0.00 | 3.34 3.33", "Si4 | -0.96 1.84 0.73 | 0.00 -0.04 0.02 | 0.01 0.00 | 3.34 3.34", "O2 | 0.42 0.94 0.33 | 0.07 0.04 0.09 | 0.06 0.02 | -1.58 -1.59", "O3 | -1.46 0.25 1.59 | -0.01 0.06 -0.02 | 0.03 0.02 | -1.62 -1.66", "O4 | 1.45 -1.56 2.16 | 0.15 -0.17 0.18 | 0.03 -0.01 | -1.66 -1.68", "O5 | 2.60 -2.94 0.14 | 0.05 -0.01 0.07 | 0.00 -0.02 | -1.68 -1.68", "O6 | -1.91 -0.99 -1.58 | -0.23 -0.14 -0.07 | 0.00 -0.02 | -1.68 -1.69"]}, "curves_in_HSE06": {"columns": "x | Q in u½Å | the cell's energy in eV above its own minimum, of Fe_i(-1) | of Fe_i(-2). Brackets mark a point that the curve leaves out, as one charge's electrons are changing their state there or before it, and a dash one that wasn't obtained.", "points": ["-1.16 | -5.83 | 2.620 | –", "-0.92 | -4.61 | 1.483 | –", "-0.63 | -3.14 | 0.613 | –", "-0.33 | -1.65 | 0.165 | (1.900)", "0.00 | 0.00 | 0.000 | 1.123", "0.20 | 1.00 | 0.053 | 0.728", "0.40 | 2.01 | 0.199 | 0.412", "0.60 | 3.01 | 0.417 | 0.185", "0.80 | 4.01 | 0.689 | 0.047", "1.00 | 5.01 | 1.004 | 0.000", "1.35 | 6.75 | 1.644 | 0.148", "1.69 | 8.49 | 2.443 | 0.608", "2.05 | 10.25 | (3.493) | 1.380", "2.46 | 12.34 | – | 2.659"]}, "host_crystal": {"primitive_cell_Å": ["4.9192 0.0000 0.0000", "-2.4596 4.2602 0.0000", "0.0000 0.0000 5.4160"], "supercell_matrix": [[-2, 1, 0], [-2, -3, 0], [2, 1, 2]], "nearest_image_Å": 13, "means_over_directions_in_r²SCAN": {"optical_permittivity": 2.4, "static_permittivity": 4.5, "mean_longitudinal_optical_phonon_meV": 124}, "masses_of_one_band_and_valley_in_HSE06": {"electron": {"density_of_states": 0.49, "harmonic_mean": 0.49}, "hole": {"density_of_states": 4.2, "harmonic_mean": 3.0}}}, "notes_on_the_results": {"notes_with_values_in_HSE06_unless_they_name_another_method": ["This Fe_i(-1) lies 0.11 eV above the lowest that was found at that charge, and so is metastable. The level between the two charges' lowest states is at 6.70 eV from the valence band's edge.", "In HSE06, DD-r²SCAN and HISS a second electron changes its orbital between the two states, so a real capture probably passes through an excited state.", "A level that involves a strongly relaxed state can depend on the cell. "]}, "run_times": ["HSE06 relaxation and search for lower electronic states in our DFT code, 4 runs (145 atoms): 32 to 60 s each on one H200.", "HSE06 in our DFT code: both charges' relaxations, the points of both curves, and the searches for lower electronic states (145 atoms): 210 s on one H200.", "HSE06 relaxation of the perfect supercell, and band edges in the primitive cell, in our DFT code (144 atoms): 15 s on one H200.", "HSE06 electron–phonon couplings with the band edges in our DFT code (145 atoms): 164 s on one H200.", "DD-r²SCAN in our DFT code: both charges' relaxations, the points of both curves, and the searches for lower electronic states (145 atoms): 406 s on one H200.", "DD-r²SCAN relaxation of the perfect supercell, and band edges in the primitive cell, in our DFT code (144 atoms): 14 s on one H200.", "HISS in our DFT code: both charges' relaxations, the points of both curves, and the searches for lower electronic states (145 atoms): 377 s on one H200.", "HISS relaxation of the perfect supercell, and band edges in the primitive cell, in our DFT code (144 atoms): 24 s on one H200.", "r²SCAN in our DFT code: both charges' relaxations, the points of both curves, and the searches for lower electronic states (145 atoms): 601 s on 32 vCPUs (AMD EPYC).", "r²SCAN relaxation of the perfect supercell, and band edges in the primitive cell, in our DFT code (144 atoms): 10 s on 32 vCPUs (AMD EPYC)."]}